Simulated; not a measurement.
{"formula": "Ba3Fe2InO8", "space_group": "P-3m1", "property": "band gap", "method": {"name": "HSE06, without phonons or spin–orbit coupling", "program": "dft", "known_error": "In our tests on 44 magnetic insulators of 3d metals, HSE06 missed the measured gap, mostly an edge of absorption, by 0.7 eV on average, and was usually too wide."}, "notes": ["Whether the gap is direct is judged in the zone of the magnetic cell, which is twice as large as the crystal's primitive cell and folds its bands.", "HSE06 can hold up moments and open a false gap in a compound that is really a metal, as many with one d electron or a mixed valence are.", "HSE06 with spin–orbit coupling isn't set up here for magnets.", "Spin–orbit coupling, which is left out, may change this gap.", "The remaining notes are on the crystal's structure and ground state.", "r²SCAN+U can choose the wrong magnetic order, or give one to a crystal that really has none."], "caution": "The crystal's structure or ground state is in some doubt; see the notes after the results.", "structure": {"cell": {"a": 5.861, "c": 7.47}, "sites": [["Ba", "1a", 0, 0, 0], ["Ba", "2d", "1/3", "2/3", 0.3448], ["Fe", "2d", "1/3", "2/3", 0.7815], ["In", "1b", 0, 0, 0.5], ["O", "2d", "1/3", "2/3", 0.0176], ["O", "6i", 0.1666, 0.8334, 0.6782]], "relaxed_in": "r²SCAN+U (U = 2.5 eV on Fe)", "starting_structure": "a calculated one from the Alexandria database"}, "values": {"band_gap_eV": 0.1, "gap_type": "indirect", "least_direct_gap_eV": 0.29, "band_gap_with_spin_orbit_eV": null, "sizes_of_the_largest_moments_within_atomic_spheres_μB": {"Fe": 3.44, "O": 0.12}}, "ground_state": {"method": "r²SCAN+U", "program": "dft", "energy_above_hull_meV_per_atom": 74, "band_gap_eV": 0.09, "magnetic_order": "antiferromagnetic"}, "notes_on_the_results": {"notes": ["The remaining notes are on the crystal's structure and ground state.", "In its magnetic order, a distortion strains the crystal by up to 1.1% and shifts atoms by up to 0.07 Å, which is averaged out in the structure that is given."]}, "run_times": {"this_property": ["HSE06 single point with band energies, 3 runs (28 atoms, 18 k-points, spin-polarised): from 62 s (bands at 5 k-points) to 1.8 min (bands at 10 k-points) on 16 vCPUs (AMD EPYC), summing to 3.9 min.", "PBEsol+U single point, 2 runs (28 atoms, 8 k-points, spin-polarised): 14 s each on 4 vCPUs (AMD EPYC).", "PBEsol+U search for the lowest filling of the orbitals (28 atoms, 8 k-points, spin-polarised, light settings): 13 s on 4 vCPUs (AMD EPYC).", "Together these used 65 vCPU-minutes."]}}